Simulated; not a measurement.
{"material": "Ti(0001) on TiN(110) (rock salt structure)", "family": "metal films on ceramics with which they would react", "design": {"metal": "Ti(0001)", "substrate": "TiN(110)"}, "interface": "Ti(0001) on TiN(110) (rock salt structure)", "metal_structure": "hcp", "model": "A clean film on a clean face, at 0 K. It is strained to a common cell with at least six of its atoms to a layer, and never to a smaller one or a multiple of that, even where the two lattices match, so it usually meets the face at many different sites. The work of adhesion is the work to part them, or twice the metal's surface energy if that is less. The contact angle follows from it by the Young–Dupré equation.", "method": "r²SCAN+rVV10 with PAW at 450 eV, in the DFT code. The learned potential PET-MAD searched for the face's reconstruction and the film's placing, and DFT relaxed the lowest that it found, with the ceramic's lower half held and the film's outer layers rigid. There is no dipole correction. Each material's crystal and surface energy, and an insulator's band edges, were calculated once beforehand, and aren't among this design's timed runs.", "check_against_measurements": {"summary": "This method failed its check. On 45 pairs that would react, changes in the work of adhesion were 1.3 J/m² from those of liquid drops, mostly read at second hand, where 0.45 was allowed and predicting none gives 0.94. Under half of the large changes had the right sign. The drops' works were divided by 0.78, for temperature. A real drop lies on the products of its reaction, while this film lies on the unreacted crystal. The angle was not scored, and the height and any barrier are unchecked.", "properties": {}}, "caution": "Some of these results are doubtful; see the notes after them.", "work_of_adhesion_J_per_m2": 4.76, "work_to_part_J_per_m2": 4.76, "work_to_part_before_sides_relax_J_per_m2": 6.23, "work_to_part_by_PET_MAD_J_per_m2": 4.56, "given_back_as_sides_relax_J_per_m2": {"film": 1.29, "ceramic": 0.18}, "contact_angle_degrees": 12, "metal_surface_energy_J_per_m2": 2.4, "ceramic_surface_energy_mean_of_both_faces_J_per_m2": 3.23, "first_layer_above_highest_ceramic_atom_angstrom": 1.85, "first_layer_to_nearest_ceramic_atom": {"Ti–Ti": {"least_angstrom": 2.69, "mean_angstrom": 2.83, "film_atoms": 10, "film_atoms_near_the_least": 10, "near_means_within_angstrom": 0.35}, "Ti–N": {"least_angstrom": 2.03, "mean_angstrom": 2.57, "film_atoms": 10, "film_atoms_near_the_least": 6, "near_means_within_angstrom": 0.35}}, "in_the_top_angstrom_of_a_cell_of_the_bare_face": "1 N and 1 Ti", "area_angstrom2": 75.7, "film_principal_strains": [0.0203, -0.0003], "angle_as_laid_between_film_shortest_in_plane_bond_and_face_shortest_repeat_degrees": 25.2, "k_mesh": [5, 2, 1], "structure_relaxed_by_PET_MAD": {"cell_angstrom": [[2.988, 4.225, 0.0], [-11.951, 8.45, 0.0], [0.0, 0.0, 27.393]], "elements": ["Ti", "Ti", "Ti", "Ti", "Ti", "Ti", "N", "N", "N", "N", "N", "N", "Ti", "Ti", "Ti", "Ti", "Ti", "Ti", "N", "N", "N", "N", "N", "N", "Ti", "Ti", "Ti", "Ti", "Ti", "Ti", "N", "N", "N", "N", "N", "N", "Ti", "Ti", "Ti", "Ti", "Ti", "Ti", "N", "N", "N", "N", "N", "N", "Ti", "Ti", "Ti", "Ti", "Ti", "Ti", "N", "N", "N", "N", "N", "N", "Ti", "Ti", "Ti", "Ti", "Ti", "Ti", "N", "N", "N", "N", "N", "N", "Ti", "Ti", "Ti", "Ti", "Ti", "Ti", "Ti", "Ti", "Ti", "Ti", "Ti", "Ti", "Ti", "Ti", "Ti", "Ti", "Ti", "Ti", "Ti", "Ti", "Ti", "Ti", "Ti", "Ti", "Ti", "Ti", "Ti", "Ti", "Ti", "Ti", "Ti", "Ti", "Ti", "Ti", "Ti", "Ti", "Ti", "Ti", "Ti", "Ti"], "positions_angstrom": [[-7.469, 10.562, 5.639], [-4.482, 6.337, 5.639], [-7.469, 6.337, 5.639], [-1.494, 6.337, 5.639], [-10.457, 10.562, 5.639], [-1.494, 2.112, 5.639], [-7.469, 8.451, 5.5], [-4.482, 4.226, 5.5], [-4.482, 8.451, 5.5], [-1.494, 4.226, 5.5], [-10.457, 8.451, 5.5], [1.494, 4.226, 5.5], [-8.964, 8.45, 6.86], [-2.988, 8.45, 6.86], [-5.976, 8.45, 6.86], [-2.988, 4.225, 6.86], [2.987, 4.225, 6.86], [-0.001, 4.225, 6.86], [-8.963, 10.563, 6.949], [-5.975, 6.338, 6.949], [-5.975, 10.563, 6.949], [-2.988, 6.338, 6.949], [-0.0, 2.112, 6.949], [-0.0, 6.338, 6.949], [-7.469, 10.563, 8.447], [-4.482, 6.338, 8.447], [-7.469, 6.338, 8.447], [-1.494, 6.338, 8.447], [1.494, 2.113, 8.447], [-1.494, 2.113, 8.447], [-7.469, 8.45, 8.447], [-4.482, 4.225, 8.447], [-4.482, 8.45, 8.447], [-1.494, 4.225, 8.447], [-10.457, 8.45, 8.447], [1.494, 4.225, 8.447], [-8.967, 8.451, 9.93], [-5.971, 4.225, 9.941], [-5.973, 8.451, 9.937], [-2.987, 4.225, 9.943], [-0.013, 0.001, 9.936], [-0.008, 4.226, 9.953], [-8.966, 10.564, 9.971], [-5.962, 6.339, 9.972], [-8.956, 6.338, 9.97], [-2.982, 6.338, 9.977], [-0.012, 2.112, 9.976], [-2.996, 2.113, 9.979], [-7.47, 10.564, 11.514], [-4.469, 6.343, 11.524], [-7.453, 6.344, 11.501], [-1.503, 6.341, 11.541], [1.479, 2.122, 11.509], [-1.521, 2.103, 11.531], [-7.447, 8.455, 11.423], [-4.487, 4.228, 11.443], [-4.467, 8.454, 11.437], [-1.494, 4.222, 11.456], [-10.467, 8.449, 11.418], [1.458, 4.222, 11.454], [-8.966, 8.45, 12.809], [-3.018, 8.463, 12.913], [-5.926, 8.467, 12.884], [-2.984, 4.23, 12.874], [-8.965, 12.658, 12.833], [-0.07, 4.214, 12.955], [-8.97, 10.555, 12.949], [-5.929, 6.343, 12.983], [-8.936, 6.338, 12.952], [-2.977, 6.358, 13.002], [-0.046, 2.109, 12.973], [-3.01, 2.091, 13.013], [1.453, 6.131, 14.478], [4.404, 6.435, 14.399], [-1.486, 6.602, 14.502], [0.918, 8.444, 15.476], [-4.536, 8.535, 15.412], [-1.436, 10.342, 14.483], [-7.438, 10.416, 14.437], [-4.417, 10.788, 14.386], [-8.866, 12.48, 15.594], [-6.142, 12.715, 15.518], [-0.148, 6.756, 17.242], [3.33, 8.319, 16.581], [-2.128, 8.573, 16.931], [0.185, 10.125, 17.22], [-4.832, 10.478, 17.293], [-2.244, 11.334, 17.31], [-7.142, 11.953, 17.566], [-4.206, 13.318, 17.173], [2.387, 5.721, 17.312], [-6.832, 14.825, 17.26], [0.649, 5.373, 19.58], [3.338, 6.641, 19.58], [-1.741, 7.063, 19.58], [0.948, 8.331, 19.58], [-4.131, 8.753, 19.58], [-1.442, 10.021, 19.58], [-6.521, 10.444, 19.58], [-3.832, 11.711, 19.58], [-8.911, 12.134, 19.58], [-6.222, 13.401, 19.58], [-0.048, 6.923, 21.893], [2.641, 8.19, 21.893], [-2.438, 8.613, 21.893], [0.251, 9.88, 21.893], [-4.828, 10.303, 21.893], [-2.139, 11.57, 21.893], [-7.218, 11.993, 21.893], [-4.529, 13.26, 21.893], [2.342, 5.232, 21.893], [-6.919, 14.95, 21.893]]}, "structure_relaxed_by_DFT": {"cell_angstrom": [[2.988, 4.225, 0.0], [-11.951, 8.45, 0.0], [0.0, 0.0, 27.393]], "elements": ["Ti", "Ti", "Ti", "Ti", "Ti", "Ti", "N", "N", "N", "N", "N", "N", "Ti", "Ti", "Ti", "Ti", "Ti", "Ti", "N", "N", "N", "N", "N", "N", "Ti", "Ti", "Ti", "Ti", "Ti", "Ti", "N", "N", "N", "N", "N", "N", "Ti", "Ti", "Ti", "Ti", "Ti", "Ti", "N", "N", "N", "N", "N", "N", "Ti", "Ti", "Ti", "Ti", "Ti", "Ti", "N", "N", "N", "N", "N", "N", "Ti", "Ti", "Ti", "Ti", "Ti", "Ti", "N", "N", "N", "N", "N", "N", "Ti", "Ti", "Ti", "Ti", "Ti", "Ti", "Ti", "Ti", "Ti", "Ti", "Ti", "Ti", "Ti", "Ti", "Ti", "Ti", "Ti", "Ti", "Ti", "Ti", "Ti", "Ti", "Ti", "Ti", "Ti", "Ti", "Ti", "Ti", "Ti", "Ti", "Ti", "Ti", "Ti", "Ti", "Ti", "Ti", "Ti", "Ti", "Ti", "Ti"], "positions_angstrom": [[-7.469, 10.562, 5.639], [-4.482, 6.337, 5.639], [-7.469, 6.337, 5.639], [-1.494, 6.337, 5.639], [-10.457, 10.562, 5.639], [-1.494, 2.112, 5.639], [-7.469, 8.451, 5.5], [-4.482, 4.226, 5.5], [-4.482, 8.451, 5.5], [-1.494, 4.226, 5.5], [-10.457, 8.451, 5.5], [1.494, 4.226, 5.5], [-8.964, 8.45, 6.86], [-2.988, 8.45, 6.86], [-5.976, 8.45, 6.86], [-2.988, 4.225, 6.86], [2.987, 4.225, 6.86], [-0.001, 4.225, 6.86], [-8.963, 10.563, 6.949], [-5.975, 6.338, 6.949], [-5.975, 10.563, 6.949], [-2.988, 6.338, 6.949], [-0.0, 2.112, 6.949], [-0.0, 6.338, 6.949], [-7.469, 10.563, 8.447], [-4.482, 6.338, 8.447], [-7.469, 6.338, 8.447], [-1.494, 6.338, 8.447], [1.494, 2.113, 8.447], [-1.494, 2.113, 8.447], [-7.469, 8.45, 8.447], [-4.482, 4.225, 8.447], [-4.482, 8.45, 8.447], [-1.494, 4.225, 8.447], [-10.457, 8.45, 8.447], [1.494, 4.225, 8.447], [-8.969, 8.451, 9.944], [-5.967, 4.224, 9.959], [-5.976, 8.448, 9.957], [-2.976, 4.221, 9.961], [0.0, 0.002, 9.951], [-0.002, 4.227, 9.968], [-8.964, 10.565, 9.949], [-5.969, 6.336, 9.952], [-8.956, 6.334, 9.949], [-2.985, 6.338, 9.955], [-0.006, 2.116, 9.953], [-2.991, 2.11, 9.954], [-7.463, 10.556, 11.499], [-4.476, 6.311, 11.506], [-7.459, 6.352, 11.499], [-1.495, 6.359, 11.515], [1.489, 2.126, 11.497], [-1.503, 2.095, 11.512], [-7.452, 8.451, 11.413], [-4.495, 4.223, 11.43], [-4.469, 8.445, 11.438], [-1.478, 4.228, 11.436], [-10.465, 8.45, 11.407], [1.472, 4.226, 11.439], [-8.969, 8.458, 12.796], [-3.037, 8.441, 12.91], [-5.933, 8.458, 12.869], [-2.964, 4.225, 12.818], [-8.951, 12.673, 12.828], [-0.055, 4.221, 12.914], [-8.969, 10.556, 12.939], [-5.928, 6.318, 12.965], [-8.941, 6.341, 12.957], [-2.966, 6.35, 12.983], [-0.028, 2.124, 12.962], [-2.996, 2.094, 12.991], [1.471, 6.198, 14.452], [4.426, 6.425, 14.386], [-1.472, 6.586, 14.481], [0.744, 8.449, 15.42], [-4.751, 8.502, 15.426], [-1.428, 10.335, 14.448], [-7.461, 10.448, 14.407], [-4.397, 10.727, 14.37], [-8.836, 12.549, 15.541], [-6.032, 12.649, 15.483], [-0.169, 6.78, 17.208], [3.243, 8.307, 16.625], [-2.207, 8.568, 16.852], [0.177, 10.102, 17.166], [-4.815, 10.55, 17.271], [-2.222, 11.386, 17.274], [-7.095, 12.046, 17.517], [-4.211, 13.433, 17.192], [2.357, 5.69, 17.294], [-6.827, 14.869, 17.196], [0.651, 5.42, 19.529], [3.34, 6.688, 19.529], [-1.739, 7.11, 19.529], [0.95, 8.378, 19.529], [-4.13, 8.8, 19.529], [-1.441, 10.068, 19.529], [-6.52, 10.49, 19.529], [-3.831, 11.758, 19.529], [-8.91, 12.181, 19.529], [-6.221, 13.448, 19.529], [-0.046, 6.97, 21.842], [2.642, 8.237, 21.842], [-2.436, 8.66, 21.842], [0.252, 9.927, 21.842], [-4.827, 10.35, 21.842], [-2.138, 11.617, 21.842], [-7.217, 12.04, 21.842], [-4.528, 13.307, 21.842], [2.344, 5.28, 21.842], [-6.918, 14.997, 21.842]]}, "notes_on_the_results": {"warnings": ["The first layer's atoms have moved sideways against one another by 0.8 Å in rms, so that layer has turned or rearranged under the rest of the film, and the results are for that structure. In PET-MAD this placing takes 4.56 J/m² to part, against a median of 4.34 for all 16.", "By PET-MAD's energies of known phases, these two would react, by 0.16 eV an atom. This is their contact before any new phase has grown."]}, "run_times": ["search of a film's placings with PET-MAD (112 atoms): 107 s on 16 vCPUs (AMD EPYC).", "r²SCAN+rVV10 relaxation of a slab, 5 runs (40 to 112 atoms): 97 to 1,631 s each on 16 vCPUs (Intel Xeon)."]}